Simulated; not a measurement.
{"material": "amorphous SiO₂/largely crystalline HfO₂ with an oxide layer of 75% Li and 25% Sr", "family": "dipole layers between amorphous silica and largely crystalline hafnia", "design": {"dopant": "Sr", "codopant": "Li", "share": 75}, "added_cations_1e14_per_cm2": {"Li": 5.44, "Sr": 1.81}, "method": "Learned potentials made this structure. NEP89 quenched the two films, and PET-MAD relaxed them, and then, with every mass set to 25 u, melted the middle of the stack at 5000 K, held it at 3200 K for 4.5 ps, cooled it to 1400 K in 9 ps and then to 100 K, and relaxed it. r²SCAN at 500 eV (PAW, Γ point, dipole correction) then relaxed it for up to 12 steps, towards 0.12 eV/Å. Atoms tagged 0 stayed where the potentials put them, and those tagged 2 moved as one body. The undoped stacks' and crystalline oxides' values were calculated beforehand in the DFT code, with the same PAW files. A threshold shift is the vacuum step of a blank, which is the same stack with a layer of HfO₂, less this stack's.", "check_against_measurements": "This method missed its check: for six elements, differences between mean shifts were 0.32 V off, where 0.25 was allowed and predicting no change gives 0.44. That supports a large change's direction, and not its size. The other quantities are unchecked. No measured shift was compared for Li. Measured with Sr alone, in other stacks: the most negative of five caps of unknown dose (Kirsch et al., Applied Physics Letters, 2008), whose shifts were 0.25 to 0.6 V in size (Sivasubramani et al., VLSI Symposium 2007).", "limits": "There is no silicon channel, gate metal or fixed charge, and the layer was put at the interface by hand. The potentials have no explicit long-range electrostatics. PET-MAD's energies favour large dipoles more than r²SCAN's do, so it probably exaggerates differences between layers. The slab's free faces can set its gap. The melt's height is fixed by an assumed volume for each oxide, which the added thickness mostly repeats.", "note": "This is one small glass. Its step scatters from glass to glass by 0.6 to 1.2 V, depending on the layer, so only the mean of many is a prediction. A state's shares are as the DFT code divides it among the atoms, and another division would give other shares.", "zero_of_the_shifts": "The blank only adds HfO₂ to HfO₂, which should shift nothing, yet its vacuum step lies 0.26 ± 0.05 V from that of the stack with no layer, for an unknown cause. So the zero of these shifts is unsure by about that much, and those from the blank were mostly more negative than the measured ones.", "threshold_shift_of_all_cells_V": {"mean": -1.035, "standard_error": 0.076, "cells": 128, "mean_from_the_stack_with_no_layer": -0.77}, "r2SCAN": {"vacuum_step_hafnia_less_silica_eV": -0.624, "slab_gap_eV": 4.532, "highest_filled_state_shares": {"O": 0.95, "Si": 0.0, "Hf": 0.04, "Sr": 0.0, "Li": 0.0}, "lowest_empty_state_shares": {"O": 0.39, "Si": 0.0, "Hf": 0.61, "Sr": 0.0, "Li": 0.0}, "threshold_shift_V": -0.546, "largest_force_left_eV_per_angstrom": 0.069, "dopants": {"Li": {"effective_coordination_number": 2.85, "oxygen_bond_angstrom": 1.964, "share_of_its_oxygens_on_Si": 0.38, "share_of_its_oxygens_on_Hf": 0.77}, "Sr": {"effective_coordination_number": 5.57, "oxygen_bond_angstrom": 2.564, "share_of_its_oxygens_on_Si": 0.46, "share_of_its_oxygens_on_Hf": 0.85}}, "Si_O_Si_bridges": 44, "oxygens_on_one_Si": 8, "O_O_bonds": 0}, "structure_from_the_learned_potentials": {"cell_angstrom": [10.5, 10.5, 28.0], "elements": "O O O O O Si Si O O O O O O O Si O O Si O O O Si Si Si Si O O Si O O O Si O Si O O O O O O O Si O O O Si O Si O O Si Si O O Si O Si O O Si Si O O O Si O Si O O Si O Si Hf Hf Hf Hf Hf O O O O Hf O O Hf O Hf Hf Hf O O O O Hf O Hf O O O O O O O O O O O O O O O Hf Hf O Hf O Hf O O O Hf O Hf O O O O Hf O Hf O Hf Hf Hf O O O O O O O O O Hf Sr O Li Li Sr Li O Li O Li O Li O", "tags": "1110111100111110000111101000101100000110110110000100000100101100011000012121212121222121221112221112222122112112122122121111221111112122122122111111111111111", "positions_angstrom": [[8.948, 6.463, 14.098], [2.36, 7.95, 10.811], [2.074, 4.855, 10.31], [6.349, 4.383, 5.973], [6.942, 9.103, 9.311], [3.455, 7.672, 12.007], [1.98, 5.179, 11.902], [4.93, 7.905, 11.386], [3.03, 7.819, 6.326], [0.044, 4.913, 8.704], [10.405, 0.421, 9.94], [7.734, 2.855, 12.354], [7.758, 0.31, 11.11], [6.31, 5.785, 12.346], [3.148, 2.75, 13.59], [4.617, 9.996, 6.494], [5.6, 1.878, 5.98], [1.66, 4.864, 8.76], [2.139, 3.711, 7.728], [3.24, 8.476, 13.337], [7.452, 8.118, 11.742], [6.871, 1.603, 11.638], [2.492, 9.043, 9.634], [7.954, 4.515, 6.238], [6.278, 6.991, 11.336], [3.749, 8.804, 8.674], [10.024, 2.492, 7.659], [2.183, 3.877, 6.107], [6.348, 2.471, 10.37], [4.959, 3.397, 8.053], [3.034, 1.409, 12.607], [9.054, 2.446, 13.216], [3.728, 3.622, 5.677], [8.817, 10.15, 6.374], [9.662, 0.844, 5.642], [1.021, 2.878, 5.512], [1.15, 9.013, 8.672], [5.945, 1.064, 12.834], [6.517, 6.615, 9.731], [2.187, 6.271, 8.165], [9.981, 3.514, 13.955], [2.78, 1.439, 10.976], [5.723, 0.973, 8.452], [9.35, 8.694, 10.249], [2.674, 10.438, 10.425], [6.803, 7.678, 8.524], [1.872, 5.429, 5.698], [10.202, 9.527, 9.156], [5.679, 7.827, 7.355], [1.445, 2.281, 10.631], [5.149, 3.364, 6.425], [10.038, 2.383, 6.031], [9.385, 9.998, 7.875], [8.171, 4.303, 7.853], [5.798, 0.552, 6.87], [3.894, 2.197, 10.114], [9.48, 3.697, 8.601], [8.848, 3.365, 5.491], [10.072, 1.603, 12.251], [4.233, 8.568, 7.16], [7.841, 9.261, 10.65], [9.417, 2.959, 10.057], [7.244, 10.468, 6.49], [8.555, 5.945, 5.721], [9.135, 7.288, 6.44], [3.316, 6.061, 12.262], [5.224, 2.294, 9.226], [8.223, 7.359, 7.799], [0.26, 7.228, 6.618], [1.817, 6.752, 6.653], [8.934, 8.699, 5.639], [10.411, 1.817, 10.678], [0.926, 1.304, 22.072], [5.213, 4.892, 18.408], [3.52, 3.054, 20.988], [9.965, 8.258, 18.363], [8.768, 6.554, 20.964], [3.763, 2.989, 18.819], [2.404, 4.802, 20.692], [6.18, 6.556, 18.081], [7.649, 4.804, 20.68], [2.806, 3.03, 16.958], [4.891, 3.058, 22.461], [7.333, 10.048, 22.498], [6.185, 1.302, 22.084], [6.309, 10.156, 18.557], [3.521, 6.555, 20.985], [6.506, 2.264, 14.582], [8.766, 10.053, 20.963], [2.077, 3.051, 22.509], [8.961, 6.524, 18.889], [1.503, 4.43, 17.576], [0.622, 5.786, 12.51], [6.186, 4.803, 22.081], [10.135, 3.053, 22.439], [0.93, 4.801, 22.074], [0.82, 9.809, 18.278], [4.666, 3.158, 13.931], [2.384, 3.848, 12.71], [4.93, 1.31, 20.502], [4.931, 8.304, 20.501], [7.334, 6.554, 22.495], [2.076, 6.554, 22.501], [3.809, 10.05, 18.864], [7.65, 8.303, 20.677], [10.177, 1.307, 20.483], [6.296, 3.178, 18.15], [9.358, 3.1, 18.707], [10.178, 8.308, 20.484], [6.381, 1.105, 16.208], [2.068, 9.959, 15.399], [6.187, 8.301, 22.079], [10.421, 5.387, 14.607], [7.334, 3.055, 22.497], [0.929, 8.305, 22.072], [3.722, 6.465, 18.861], [3.519, 10.057, 20.984], [4.89, 10.057, 22.456], [6.046, 8.828, 16.407], [2.075, 10.054, 22.505], [2.488, 10.188, 17.291], [3.898, 1.231, 16.845], [5.273, 1.42, 18.345], [8.87, 10.054, 18.865], [10.136, 6.555, 22.439], [4.89, 6.555, 22.461], [1.346, 1.614, 17.351], [5.126, 8.304, 18.182], [1.548, 6.406, 15.33], [2.522, 6.332, 17.108], [9.491, 5.11, 16.455], [10.186, 4.979, 18.299], [8.767, 3.054, 20.964], [10.154, 1.192, 18.364], [2.402, 1.306, 20.689], [10.178, 4.802, 20.486], [8.423, 1.398, 14.254], [2.405, 8.307, 20.691], [4.928, 4.808, 20.501], [3.408, 8.23, 16.959], [10.134, 10.059, 22.438], [7.649, 1.303, 20.686], [0.884, 6.838, 18.123], [7.597, 10.056, 17.009], [0.364, 1.025, 14.962], [9.122, 0.963, 16.741], [8.286, 6.79, 16.025], [2.012, 8.192, 14.676], [4.583, 9.903, 14.6], [7.42, 5.303, 13.779], [8.879, 8.487, 16.715], [7.892, 3.535, 16.878], [2.324, 2.615, 14.974], [9.462, 6.911, 12.316], [3.955, 4.791, 16.765], [4.814, 4.897, 12.927], [7.175, 3.94, 15.113]]}, "structure_after_r2SCAN": {"cell_angstrom": [10.5, 10.5, 28.0], "elements": "O O O O O Si Si O O O O O O O Si O O Si O O O Si Si Si Si O O Si O O O Si O Si O O O O O O O Si O O O Si O Si O O Si Si O O Si O Si O O Si Si O O O Si O Si O O Si O Si Hf Hf Hf Hf Hf O O O O Hf O O Hf O Hf Hf Hf O O O O Hf O Hf O O O O O O O O O O O O O O O Hf Hf O Hf O Hf O O O Hf O Hf O O O O Hf O Hf O Hf Hf Hf O O O O O O O O O Hf Sr O Li Li Sr Li O Li O Li O Li O", "tags": "1110111100111110000111101000101100000110110110000100000100101100011000012121212121222121221112221112222122112112122122121111221111112122122122111111111111111", "positions_angstrom": [[8.913, 6.503, 14.042], [2.35, 7.932, 10.79], [2.087, 4.846, 10.299], [6.349, 4.383, 5.973], [6.933, 9.108, 9.295], [3.449, 7.65, 11.977], [1.95, 5.187, 11.883], [4.913, 7.887, 11.335], [3.03, 7.819, 6.326], [0.044, 4.913, 8.704], [10.39, 0.412, 9.947], [7.74, 2.881, 12.29], [7.761, 0.325, 11.081], [6.296, 5.793, 12.328], [3.11, 2.751, 13.538], [4.617, 9.996, 6.494], [5.6, 1.878, 5.98], [1.66, 4.864, 8.76], [2.139, 3.711, 7.728], [3.244, 8.466, 13.298], [7.428, 8.139, 11.725], [6.873, 1.622, 11.602], [2.487, 9.035, 9.628], [7.954, 4.515, 6.238], [6.272, 6.995, 11.317], [3.749, 8.804, 8.674], [10.024, 2.492, 7.659], [2.183, 3.877, 6.107], [6.351, 2.496, 10.341], [4.959, 3.397, 8.053], [3.0, 1.416, 12.558], [9.038, 2.476, 13.177], [3.728, 3.622, 5.677], [8.817, 10.15, 6.374], [9.662, 0.844, 5.642], [1.021, 2.878, 5.512], [1.15, 9.013, 8.672], [5.932, 1.081, 12.78], [6.532, 6.609, 9.721], [2.187, 6.271, 8.165], [9.95, 3.553, 13.907], [2.762, 1.436, 10.934], [5.723, 0.973, 8.452], [9.336, 8.691, 10.238], [2.667, 10.429, 10.408], [6.803, 7.678, 8.524], [1.872, 5.429, 5.698], [10.202, 9.527, 9.156], [5.679, 7.827, 7.355], [1.435, 2.279, 10.566], [5.149, 3.364, 6.425], [10.038, 2.383, 6.031], [9.385, 9.998, 7.875], [8.171, 4.303, 7.853], [5.798, 0.552, 6.87], [3.886, 2.186, 10.086], [9.48, 3.697, 8.601], [8.848, 3.365, 5.491], [10.075, 1.621, 12.236], [4.233, 8.568, 7.16], [7.831, 9.275, 10.631], [9.403, 2.955, 10.046], [7.244, 10.468, 6.49], [8.555, 5.945, 5.721], [9.135, 7.288, 6.44], [3.3, 6.046, 12.252], [5.222, 2.296, 9.218], [8.223, 7.359, 7.799], [0.26, 7.228, 6.618], [1.817, 6.752, 6.653], [8.934, 8.699, 5.639], [10.403, 1.819, 10.662], [0.93, 1.265, 21.971], [5.204, 4.856, 18.303], [3.525, 3.015, 20.886], [9.967, 8.221, 18.268], [8.773, 6.515, 20.862], [3.756, 2.949, 18.722], [2.408, 4.764, 20.59], [6.172, 6.514, 17.967], [7.653, 4.766, 20.578], [2.794, 2.995, 16.885], [4.896, 3.019, 22.359], [7.338, 10.009, 22.396], [6.19, 1.263, 21.982], [6.304, 10.115, 18.471], [3.526, 6.517, 20.883], [6.474, 2.267, 14.536], [8.771, 10.015, 20.862], [2.082, 3.013, 22.407], [8.96, 6.496, 18.791], [1.49, 4.404, 17.469], [0.589, 5.82, 12.445], [6.19, 4.765, 21.979], [10.14, 3.015, 22.338], [0.934, 4.762, 21.972], [0.808, 9.778, 18.186], [4.628, 3.159, 13.869], [2.306, 3.848, 12.694], [4.935, 1.271, 20.4], [4.935, 8.265, 20.399], [7.339, 6.515, 22.393], [2.081, 6.515, 22.399], [3.802, 10.014, 18.765], [7.654, 8.264, 20.575], [10.182, 1.268, 20.381], [6.28, 3.14, 18.063], [9.349, 3.066, 18.601], [10.183, 8.269, 20.383], [6.378, 1.077, 16.133], [2.04, 9.933, 15.321], [6.192, 8.262, 21.977], [10.377, 5.426, 14.556], [7.338, 3.016, 22.395], [0.934, 8.266, 21.97], [3.722, 6.432, 18.757], [3.523, 10.018, 20.882], [4.894, 10.018, 22.354], [6.04, 8.799, 16.322], [2.08, 10.016, 22.403], [2.473, 10.157, 17.208], [3.891, 1.189, 16.748], [5.268, 1.376, 18.252], [8.857, 10.017, 18.76], [10.141, 6.516, 22.337], [4.894, 6.517, 22.359], [1.339, 1.581, 17.277], [5.116, 8.264, 18.09], [1.524, 6.415, 15.253], [2.518, 6.299, 17.012], [9.461, 5.099, 16.38], [10.186, 4.95, 18.213], [8.771, 3.016, 20.863], [10.14, 1.156, 18.264], [2.407, 1.267, 20.588], [10.182, 4.763, 20.385], [8.39, 1.42, 14.193], [2.409, 8.269, 20.589], [4.933, 4.77, 20.4], [3.405, 8.201, 16.86], [10.138, 10.021, 22.336], [7.654, 1.264, 20.584], [0.886, 6.806, 18.034], [7.602, 10.015, 16.927], [0.35, 0.998, 14.871], [9.125, 0.918, 16.633], [8.208, 6.779, 15.983], [2.001, 8.184, 14.612], [4.575, 9.892, 14.572], [7.405, 5.319, 13.75], [8.887, 8.456, 16.616], [7.907, 3.527, 16.811], [2.293, 2.573, 14.915], [9.44, 6.95, 12.276], [3.943, 4.751, 16.662], [4.798, 4.923, 12.941], [7.134, 3.939, 15.058]]}, "run_times": ["melt and quench of 2 cells with the learned potential PET-MAD, 64 runs (157 atoms): 3,216 to 5,076 s each on 4 vCPUs (AMD EPYC).", "r²SCAN relaxation, 128 runs (157 atoms): 80 to 782 s each on 16 vCPUs (AMD EPYC, Intel Xeon).", "HSE06 single point, 4 runs (157 atoms): 375 to 654 s each on 16 vCPUs (AMD EPYC)."]}